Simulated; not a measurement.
{"material": "amorphous Fe₄₁Ni₃₀B₂₂Zr₇", "nominal_atomic_percent": {"B": 22.0, "Fe": 41.0, "Ni": 30.0, "Zr": 7.0}, "how_its_cells_were_made": "The learned potential PET-OMat-S 1.0 cooled 4 melts of about 100 atoms (starting temperature 2600 to 2800 K) at 70 to 78 K/ps, with its pressure corrected to DFT's, to 45% of their starting temperature, and then to 300 K in a few ps. VASP, in r²SCAN at one k-point, with collinear spin from a ferromagnetic start, then relaxed each glass's atoms and volume at 0 K. So fast a quench leaves more disorder than a real glass has, and the composition may really crystallise or unmix.", "cell": "Number 3 of 4. One cell's values scatter about the glass's.", "atoms_in_the_cell": {"B": 22, "Fe": 41, "Ni": 30, "Zr": 7}, "structure": {"method": "A learned potential's quench, relaxed in r²SCAN by VASP.", "cubic_cell_side_angstrom": 10.262, "positions_angstrom": {"B": [[2.57, 3.55, 6.48], [1.01, 8.08, 8.87], [6.42, 0.46, 3.54], [1.56, 0.28, 10.05], [9.2, 10.25, 1.64], [5.06, 5.05, 4.9], [8.74, 2.98, 10.01], [3.69, 4.48, 1.55], [9.86, 3.12, 7.3], [4.42, 6.82, 5.25], [4.19, 1.62, 10.21], [9.63, 4.8, 2.63], [9.89, 5.34, 4.29], [2.79, 7.04, 4.47], [6.26, 4.47, 3.6], [0.65, 1.89, 4.86], [5.54, 5.24, 9.28], [9.25, 6.47, 7.23], [4.15, 8.49, 1.12], [8.49, 9.07, 5.77], [2.46, 6.87, 9.3], [1.85, 5.17, 6.82]], "Fe": [[6.63, 8.62, 4.51], [1.18, 8.54, 4.32], [3.64, 6.39, 0.77], [6.66, 6.26, 5.2], [9.15, 7.29, 9.09], [2.7, 7.86, 2.45], [8.95, 9.1, 3.55], [3.6, 2.35, 7.87], [9.99, 9.56, 9.8], [9.45, 5.67, 0.77], [4.45, 3.11, 5.69], [8.91, 7.16, 5.21], [4.27, 3.71, 10.05], [7.37, 5.55, 7.93], [3.54, 0.19, 8.94], [7.46, 7.89, 7.27], [8.03, 3.65, 1.78], [3.12, 5.2, 5.33], [8.29, 4.1, 4.1], [0.73, 9.09, 1.79], [2.22, 2.2, 9.83], [5.71, 5.04, 1.38], [0.41, 0.58, 3.34], [5.15, 5.85, 7.0], [2.56, 2.55, 4.31], [3.37, 5.22, 8.39], [1.3, 10.17, 7.98], [4.7, 6.48, 3.2], [7.2, 9.73, 1.9], [10.1, 8.35, 7.08], [3.79, 8.86, 4.54], [6.77, 3.98, 5.96], [0.86, 6.4, 5.53], [10.18, 10.22, 5.6], [9.01, 2.32, 5.51], [5.34, 10.03, 0.26], [10.21, 1.9, 9.02], [10.21, 7.04, 2.91], [1.93, 4.81, 0.01], [8.79, 8.09, 1.12], [4.08, 0.29, 6.54]], "Ni": [[6.91, 3.78, 9.92], [0.81, 3.91, 5.43], [4.59, 0.97, 4.28], [0.42, 1.25, 1.1], [0.87, 6.17, 8.22], [6.16, 1.67, 6.63], [9.04, 4.78, 6.31], [5.25, 8.26, 6.39], [1.19, 1.87, 6.74], [9.4, 4.51, 8.88], [5.88, 1.69, 9.12], [1.36, 3.75, 8.12], [0.11, 3.54, 0.84], [4.36, 3.89, 3.33], [8.13, 1.15, 0.28], [2.55, 8.72, 10.13], [2.45, 2.96, 1.82], [5.87, 9.87, 7.99], [8.33, 1.43, 2.92], [2.24, 0.33, 5.09], [5.07, 9.31, 2.73], [7.62, 0.46, 5.15], [0.94, 7.05, 0.48], [7.21, 6.26, 10.17], [7.39, 8.95, 9.71], [6.5, 2.43, 4.22], [5.54, 3.7, 7.94], [5.97, 7.7, 1.25], [7.93, 2.89, 7.89], [0.16, 2.98, 3.19]], "Zr": [[7.63, 6.41, 2.79], [2.65, 7.84, 6.92], [5.73, 2.13, 1.72], [1.83, 5.23, 3.0], [5.02, 7.68, 9.07], [8.37, 0.32, 7.82], [2.96, 0.4, 2.0]]}}, "density": {"method": "The volume that VASP's r²SCAN gave after the learned potential's quench.", "known_error": "Against 31 measured amorphous metals it was 3% high on average, and its root-mean-square error in a change was 9%.", "g_per_cm3": 7.57}}